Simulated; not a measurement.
{"material": "amorphous Sb₂₃Ge₁₀Se₆₇", "nominal_atomic_percent": {"Ge": 10.0, "Sb": 23.0, "Se": 67.0}, "how_its_cells_were_made": "A learned potential (a NEP) cooled 6 melts of about 100 atoms (starting temperature 1200 K) at 0.7 K/ps, under 0.3 GPa, and another, PET-MAD, annealed them. VASP, in r²SCAN+rVV10 without spin, then relaxed each glass's atoms and volume at 0 K. The melts were cooled under a load, which was chosen to bring six trial glasses near their measured densities. So fast a quench leaves more disorder than a real glass has, and the composition may really crystallise or unmix.", "cell": "Number 6 of 6. One cell's values scatter about the glass's.", "atoms_in_the_cell": {"Ge": 10, "Sb": 24, "Se": 69}, "structure": {"method": "A learned potential's quench, last relaxed in r²SCAN+rVV10 by our DFT code.", "cubic_cell_side_angstrom": 14.629, "positions_angstrom": {"Ge": [[13.41, 8.92, 12.1], [3.2, 7.77, 11.46], [10.62, 5.24, 3.32], [3.48, 12.86, 9.95], [8.77, 8.24, 3.24], [8.6, 10.53, 1.14], [7.82, 3.45, 12.99], [2.95, 6.61, 2.21], [8.92, 11.55, 12.21], [9.53, 0.26, 6.66]], "Sb": [[0.3, 11.45, 4.35], [5.5, 9.18, 8.35], [6.5, 0.88, 5.13], [1.75, 1.13, 10.11], [4.65, 2.76, 11.21], [14.25, 5.47, 2.46], [11.57, 12.55, 1.46], [10.16, 0.06, 13.05], [12.01, 6.03, 10.2], [11.85, 2.21, 4.59], [4.62, 3.41, 2.68], [10.15, 11.68, 4.98], [11.37, 6.05, 14.38], [7.44, 12.51, 9.04], [14.14, 9.04, 8.66], [12.81, 5.48, 6.39], [3.29, 12.5, 6.35], [7.09, 6.6, 6.28], [2.32, 0.14, 3.12], [5.36, 6.37, 13.94], [3.61, 11.0, 2.0], [5.12, 14.0, 0.46], [0.24, 0.3, 0.06], [1.09, 5.44, 8.8]], "Se": [[14.47, 7.05, 11.04], [2.16, 13.68, 11.72], [2.09, 9.89, 11.91], [8.1, 4.52, 9.6], [10.24, 4.39, 8.79], [10.11, 4.04, 5.28], [2.29, 3.91, 11.78], [11.82, 7.86, 8.29], [1.09, 7.64, 3.2], [0.55, 9.56, 13.62], [1.03, 13.71, 5.57], [11.91, 9.85, 5.71], [13.48, 11.1, 6.96], [10.11, 12.69, 7.41], [8.73, 10.5, 10.12], [6.94, 9.58, 2.54], [1.25, 12.09, 1.83], [5.44, 11.85, 10.78], [9.11, 2.13, 14.44], [4.96, 8.06, 6.06], [11.51, 1.41, 7.12], [7.89, 2.44, 10.79], [2.67, 5.94, 13.06], [14.43, 2.86, 14.48], [5.58, 7.82, 11.83], [2.42, 11.29, 8.48], [5.06, 4.87, 9.74], [4.75, 5.86, 3.59], [3.7, 0.19, 8.59], [11.12, 0.93, 10.78], [10.52, 9.38, 2.03], [11.13, 12.18, 12.8], [5.48, 3.24, 13.62], [2.61, 10.35, 5.02], [12.27, 6.9, 3.9], [12.06, 13.22, 3.98], [13.9, 3.51, 12.29], [13.82, 6.63, 0.16], [5.06, 13.12, 2.92], [11.67, 3.81, 1.82], [6.56, 11.19, 6.99], [8.92, 0.07, 4.38], [2.97, 0.97, 0.54], [12.9, 13.94, 10.51], [7.57, 7.55, 8.63], [7.82, 13.69, 12.31], [2.22, 4.59, 1.28], [11.61, 4.1, 12.49], [11.23, 8.19, 12.6], [4.5, 3.8, 7.73], [11.88, 0.34, 0.52], [3.67, 8.14, 0.5], [13.36, 4.09, 8.94], [2.17, 3.27, 7.7], [8.59, 6.07, 2.36], [7.54, 1.15, 7.57], [8.34, 5.69, 12.96], [4.24, 11.79, 14.18], [9.02, 8.27, 5.57], [14.5, 0.96, 2.51], [0.54, 6.67, 6.57], [7.91, 9.94, 13.61], [3.19, 2.22, 4.5], [2.98, 7.53, 9.13], [13.13, 10.62, 10.49], [8.98, 12.84, 1.47], [14.28, 0.18, 8.85], [6.91, 3.15, 4.08], [14.05, 3.43, 5.23]]}}, "density": {"method": "The volume that VASP's r²SCAN+rVV10 gave after the learned potential's quench.", "known_error": "It was about 4% under the measured density in 32 chalcogenide glasses and films.", "g_per_cm3": 4.83}, "thermal_conductivity": {"method": "Calculated by the harmonic theory of Allen and Feldman, in r²SCAN+rVV10 without spin, by our plane-wave PAW DFT code. That relaxed the cell's atoms again at its volume, to 0.003 eV/Å, and found its force constants by perturbation theory, at 300 eV and Γ. They were interpolated to 4×4×4 wavevectors. The long-ranged forces of the Born charges are left out in this cell, where the filled and empty levels at that k-point, which may be a defect's, lie within 0.5 eV, and the levels there are smeared by 0.05 eV. A mode's diffusivity sums its couplings to the others by the heat flux, and we gave that sum's delta function a Gaussian's standard deviation of 0.34 meV, which is four spacings of the lower half of the modes. The modes have Bose–Einstein statistics, and the structure is frozen at every temperature. Anharmonicity, the long free paths of sound waves, any electrons' heat and a film's interfaces are left out.", "known_error": "It usually reads low, and it failed its check on changes. For about 35 chalcogenide glasses and films at room temperature, it gave a median of about 0.75 of the measured value, and 0.6 to 1.15 for eight in ten. Most bulk selenides read about 0.7, as did Ge₂Sb₂Te₅, the best-measured film, while one laboratory's films and two Te-rich glasses mostly read high. It followed the changes among bulk Ge–Ga–Se glasses, but among like tellurides it did worse than assuming none. Other temperatures are unchecked, and many such glasses soften or crystallise below 600 K.", "at_300_k_w_per_m_k": 0.149, "along_x_y_and_z_at_300_k_w_per_m_k": [0.15, 0.133, 0.166], "by_temperature_w_per_m_k": {"100 K": 0.137, "150 K": 0.144, "200 K": 0.147, "250 K": 0.149, "300 K": 0.149, "400 K": 0.15, "500 K": 0.151, "600 K": 0.151}}, "run_times": ["r²SCAN+rVV10 relaxation, perturbation theory and Allen–Feldman sums in our DFT code (103 atoms): 1,348 s on 16 vCPUs (AMD EPYC)."]}